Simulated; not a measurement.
{"formula": "LiRhS2", "space_group": "P-3m1", "property": "effective masses", "method": {"name": "r²SCAN without spin–orbit coupling or phonons, as the bare bands' conductivity masses, averaged over each edge's carriers at 300 K", "program": "The DFT code and BoltzTraP2 26.3.1", "known_error": "We have no test on the edges of a gap that may lie between d levels, whose masses depend strongly on the functional."}, "notes": ["A carrier's mass is the harmonic mean over directions.", "The distance to the next band is the least at one k-point, among the states within 0.1 eV of the edge.", "Coordinates of k are in the reciprocal axes of the conventional cell."], "caution": "Some of these results are doubtful; see the notes after them.", "structure": {"cell": {"a": 3.562, "c": 5.719}, "sites": [["Li", "1a", 0, 0, 0], ["Rh", "1b", 0, 0, 0.5], ["S", "2d", "1/3", "2/3", 0.286]], "relaxed_in": "r²SCAN", "starting_structure": "a calculated one, made by putting other elements into a structure from the Materials Project or the Crystallography Open Database and relaxing it with the learned potential PET-OMat"}, "values": {"electron_mass_mₑ": 0.63, "electron_masses_by_direction_mₑ": {"in the ab plane": 0.55, "along c": 0.88}, "electron_density_of_states_mass_mₑ": 3.2, "effective_density_of_conduction_states_at_300_K_per_cm3": 1.4e+20, "conduction_bottom_at": "near k = (0.28, 0.28, 0)", "distance_to_the_next_conduction_band_eV": 0.0, "hole_mass_mₑ": 1.2, "hole_masses_by_direction_mₑ": {"in the ab plane": 1.1, "along c": 1.8}, "hole_density_of_states_mass_mₑ": 5.8, "effective_density_of_valence_states_at_300_K_per_cm3": 3.5e+20, "valence_top_at": "near k = (0.17, 0, 0.43)", "distance_to_the_next_valence_band_eV": 0.52}, "ground_state": {"method": "r²SCAN", "program": "dft", "energy_above_hull_meV_per_atom": 0, "magnetic_order": "none"}, "notes_on_the_results": {"notes": ["The gap of these bands, 1.08 eV, is well under HSE06's with spin–orbit coupling, 1.95, but HSE06 can overstate the gaps of such compounds, so either may be the nearer.", "The remaining notes are on the crystal's structure and ground state.", "At its size, the gap in r²SCAN is typically 20 to 40% too narrow, by our tests, and can be under half the real one."]}, "run_times": {"this_property": ["r²SCAN single point with band energies, 6 runs (4 atoms, 196 k-points): from 2 s (bands at 1 k-point) to 6 s (bands at 320 k-points) on 4 vCPUs (AMD EPYC), summing to 26 s.", "BoltzTraP2, band interpolation and Boltzmann transport (4 atoms, 3 bands, 603 irreducible k-points): 10 s on 4 vCPUs (Intel Xeon).", "Together these used 2.4 vCPU-minutes."]}}